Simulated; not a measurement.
{"formula": "C13H16ClNOS", "space_group": "P-1", "property": "Bader charges", "method": {"name": "r²SCAN+rVV10, with Bader's analysis of the density", "program": "our DFT code", "known_error": "In our tests on over 100 crystals, our DFT code's and VASP's mean charges of an element differed by 0.01 e in the median, and by about 0.3 e at most, in perchlorates, where our DFT code's match a calculation with all the electrons."}, "notes": ["Sites are numbered by element in the order of the structure's list, and are given only where an element's atoms differ by 0.05 e or more.", "A Bader charge is not an oxidation state: in a salt it's usually smaller, and in an alloy it also counts how the atoms share the space.", "Our own script averages the atoms' charges, and gives any maximum of the density on a bond between two like atoms of a non-metal or metalloid to those atoms.", "The remaining notes are on the crystal's structure and ground state.", "In a crystal of molecules, the gap in r²SCAN+rVV10 was typically 35 to 45% narrower than by G₀W₀ in our tests."], "structure": {"cell": {"a": 6.824, "b": 9.069, "c": 10.918, "alpha": 74.43, "beta": 75.54, "gamma": 88.06}, "sites": [["C", "2i", 0.0058, 0.1287, 0.1327], ["C", "2i", 0.0358, 0.7311, 0.945], ["C", "2i", 0.0858, 0.3285, 0.9289], ["C", "2i", 0.1693, 0.0473, 0.0835], ["C", "2i", 0.2289, 0.1021, 0.4019], ["C", "2i", 0.251, 0.2482, 0.8798], ["C", "2i", 0.2897, 0.5445, 0.6059], ["C", "2i", 0.2913, 0.1074, 0.9579], ["C", "2i", 0.3816, 0.3042, 0.742], ["C", "2i", 0.3767, 0.4972, 0.1714], ["C", "2i", 0.4374, 0.1435, 0.3061], ["C", "2i", 0.469, 0.7181, 0.6798], ["C", "2i", 0.496, 0.5674, 0.7363], ["H", "2i", 0.0503, 0.437, 0.8686], ["H", "2i", 0.0886, 0.9182, 0.7689], ["H", "2i", 0.1254, 0.1952, 0.381], ["H", "2i", 0.143, 0.1374, 0.5749], ["H", "2i", 0.1647, 0.668, 0.908], ["H", "2i", 0.1681, -0.0009, 0.3882], ["H", "2i", 0.1933, 0.4849, 0.5679], ["H", "2i", 0.1979, 0.9363, 0.1437], ["H", "2i", 0.3198, 0.2608, 0.6748], ["H", "2i", 0.253, 0.5601, 0.2175], ["H", "2i", 0.312, 0.4054, 0.1449], ["H", "2i", 0.418, 0.0438, 0.9186], ["H", "2i", 0.4212, 0.1627, 0.2058], ["H", "2i", 0.4647, 0.9534, 0.6745], ["H", "2i", 0.4642, 0.5771, 0.0819], ["H", "2i", 0.5372, 0.2667, 0.735], ["O", "2i", 0.2463, 0.0756, 0.5329], ["N", "2i", 0.3905, 0.4718, 0.6927], ["S", "2i", 0.3174, 0.7354, 0.5719], ["Cl", "2i", 0.0689, 0.7139, 0.368]], "relaxed_in": "r²SCAN+rVV10", "starting_structure": "a measured one from the Crystallography Open Database"}, "values": {"mean_charges_e": {"C": 0.08, "H": 0.11, "O": -1.19, "N": -1.32, "S": 0.57, "Cl": -0.76}, "charges_of_unlike_sites_e": {"C1": -0.04, "C2": -0.05, "C3": -0.04, "C4": -0.04, "C5": 0.53, "C6": -0.03, "C7": 0.22, "C8": -0.05, "C9": 0.3, "C10": -0.03, "C11": 0.04, "C12": -0.19, "C13": 0.4, "H1": 0.04, "H2": 0.07, "H3": 0.02, "H4": 0.6, "H5": 0.04, "H6": 0.05, "H7": 0.24, "H8": 0.09, "H9": 0.1, "H10": 0.11, "H11": 0.04, "H12": 0.04, "H13": 0.03, "H14": 0.06, "H15": 0.04, "H16": 0.11}, "mean_basin_volumes_Å3": {"C": 10.2, "H": 6.1, "O": 15.5, "N": 10.5, "S": 21.6, "Cl": 33.1}}, "ground_state": {"method": "r²SCAN+rVV10", "program": "our DFT code", "energy_above_hull_meV_per_atom": 170, "magnetic_order": "none"}, "notes_on_the_results": {"notes": ["The remaining notes are on the crystal's structure and ground state.", "Its volume ends 6% smaller than in the measured structure from which it began. The calculation leaves out thermal and zero-point expansion."]}, "run_times": {"this_property": ["Our DFT code, r²SCAN+rVV10 single point with Bader charges (66 atoms, 60 k-points): 33 s on 16 vCPUs (AMD EPYC)."]}}